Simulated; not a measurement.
{"series": "Capture at the levels of Co_Y in bixbyite Y₂O₃", "what_changes": "the charge", "about": "These values are gathered from the members' own records, and the series may have further members that aren't given here. A pair of members is compared in the methods that have both. The methods disagree on it if two put it in opposite orders, each by more than any stated margin, and it's otherwise too close to tell if one is within that margin. Signs are counted likewise. A percentage is null where the mean size is within the margin. Agreement between methods doesn't show that they're right.", "quantities": [{"quantity": "the level above the valence band, in eV", "methods_and_checks": ["DFT, in supercells of 120 to 224 sites, with the screened hybrid HSE06, r²SCAN with 1/ε∞ of exact exchange (DD-r²SCAN), the middle-range hybrid HISS and plain r²SCAN. Each has its own band edges and its own curves, along the line between the two charges' minima. A small v is a vacancy. HSE06's levels passed their lab check, missing 55 measured ones, mostly in Si, Ge and GaN, by 0.13 eV on average (10% of the gap), while HISS's and r²SCAN's failed it. HSE06's differences within a host missed by 0.14 eV, nearly their own mean size, its only three in oxides were about 0.4 eV too shallow, and no gate oxide or silicon nitride was checked."], "members": [{"member": "(+3/+2)", "note": "It lies on site 2 of Y's 2 kinds (6 O at a mean 2.28 Å in the crystal). Its own record has further notes. It's outside the gap in r²SCAN. The search for starts, in HSE06 or r²SCAN, met a state well under its own lowest Co_Y(+3), at this charge or another, in which the host had rearranged further or another defect had formed. That state wasn't taken as a start. The search for starts, in HSE06 or r²SCAN, met a state well under its own lowest Co_Y(+2), at this charge or another, in which the host had rearranged further or another defect had formed. That state wasn't taken as a start.", "HSE06": 0.29, "DD-r²SCAN": 1.04, "HISS": 0.83, "r²SCAN": -0.39}, {"member": "(+2/+1)", "note": "It lies on site 2 of Y's 2 kinds (6 O at a mean 2.28 Å in the crystal). Its own record has further notes. It's outside the gap in r²SCAN. The search for starts, in HSE06 or r²SCAN, met a state well under its own lowest Co_Y(+2), at this charge or another, in which the host had rearranged further or another defect had formed. That state wasn't taken as a start.", "HSE06": 0.65, "DD-r²SCAN": 1.4, "HISS": 1.18, "r²SCAN": -0.04}, {"member": "(+1/0)", "note": "It lies on site 1 of Y's 2 kinds (6 O at a mean 2.28 Å in the crystal). Its own record has further notes.", "HSE06": 0.7, "DD-r²SCAN": 1.03, "HISS": 0.85, "r²SCAN": 0.64}, {"member": "(0/-1)", "note": "It lies on site 1 of Y's 2 kinds (6 O at a mean 2.28 Å in the crystal). Its own record has further notes.", "HSE06": 2.07, "DD-r²SCAN": 2.68, "HISS": 2.32, "r²SCAN": 1.77}, {"member": "(-1/-2)", "note": "It lies on site 2 of Y's 2 kinds (6 O at a mean 2.28 Å in the crystal). Its own record has further notes.", "HSE06": 4.95, "DD-r²SCAN": 5.96, "HISS": 5.71, "r²SCAN": 3.93}], "agreement": {"margin": 0.03, "all methods": {"on_each_pair's_order": {"agree": 8}}, "DD-r²SCAN against HSE06": {"on_each_member's_sign": {"agree": 5, "disagree": 0}, "on_each_pair's_order": {"agree": 8}, "mean_difference": 0.69, "mean_absolute_difference_as_percent_of_the_mean_size": 39.8, "mean_absolute_difference_in_changes_between_members_as_percent_of_their_mean_size": 14.0}, "HISS against HSE06": {"on_each_member's_sign": {"agree": 5, "disagree": 0}, "on_each_pair's_order": {"agree": 8}, "mean_difference": 0.446, "mean_absolute_difference_as_percent_of_the_mean_size": 25.8, "mean_absolute_difference_in_changes_between_members_as_percent_of_their_mean_size": 14.1}, "r²SCAN against HSE06": {"on_each_pair's_order": {"agree": 10, "disagree": 0}, "mean_difference": -0.55, "mean_absolute_difference_as_percent_of_the_mean_size": 31.8, "mean_absolute_difference_in_changes_between_members_as_percent_of_their_mean_size": 21.5}}}, {"quantity": "the mean of the two charges' relaxation energies, in eV", "methods_and_checks": ["DFT, in supercells of 120 to 224 sites, with the screened hybrid HSE06, r²SCAN with 1/ε∞ of exact exchange (DD-r²SCAN), the middle-range hybrid HISS and plain r²SCAN. Each has its own band edges and its own curves, along the line between the two charges' minima. A small v is a vacancy. These missed their lab check: 20 in HSE06, mostly in GaN, were too large by 0.17 eV on average (53% of their mean), as an offset and not a factor, though changes within a host were good to 28%."], "members": [{"member": "(+3/+2)", "note": "It lies on site 2 of Y's 2 kinds (6 O at a mean 2.28 Å in the crystal). Its own record has further notes. HSE06's and r²SCAN's rest on an extended curve. In HSE06, DD-r²SCAN, HISS and r²SCAN Co_Y(+2) changes its electronic state on the way to the conduction band, probably as its remaining hole hops to the carrier's atom.", "HSE06": 1.16, "DD-r²SCAN": 1.35, "HISS": 1.39}, {"member": "(+2/+1)", "note": "It lies on site 2 of Y's 2 kinds (6 O at a mean 2.28 Å in the crystal). Its own record has further notes. r²SCAN's rests on an extended curve.", "HSE06": 1.1, "DD-r²SCAN": 1.28, "HISS": 1.33, "r²SCAN": 0.79}, {"member": "(+1/0)", "note": "It lies on site 1 of Y's 2 kinds (6 O at a mean 2.28 Å in the crystal). Its own record has further notes. r²SCAN's rests on an extended curve.", "HSE06": 1.06, "HISS": 1.12, "r²SCAN": 1.02}, {"member": "(0/-1)", "note": "It lies on site 1 of Y's 2 kinds (6 O at a mean 2.28 Å in the crystal). Its own record has further notes.", "HSE06": 1.17, "HISS": 1.29, "r²SCAN": 0.99}, {"member": "(-1/-2)", "note": "It lies on site 2 of Y's 2 kinds (6 O at a mean 2.28 Å in the crystal). Its own record has further notes. r²SCAN's rests on an extended curve.", "HSE06": 1.52, "DD-r²SCAN": 1.62, "HISS": 1.58, "r²SCAN": 1.43}]}, {"quantity": "the classical barrier to capturing an electron, in eV, where the level is in the gap and the curves give one under 2.5", "methods_and_checks": ["DFT, in supercells of 120 to 224 sites, with the screened hybrid HSE06, r²SCAN with 1/ε∞ of exact exchange (DD-r²SCAN), the middle-range hybrid HISS and plain r²SCAN. Each has its own band edges and its own curves, along the line between the two charges' minima. A small v is a vacancy. These missed their lab check: half of 16 in HSE06 were 0.12 to 2.3 eV where the measured activation energy is under 0.09, so a high one doesn't show that the real capture is slow."], "members": [{"member": "(+3/+2)", "note": "It lies on site 2 of Y's 2 kinds (6 O at a mean 2.28 Å in the crystal). Its own record has further notes. HSE06's is over 2.5. In HSE06 Co_Y(+2) changes its electronic state on the way to the conduction band, probably as its remaining hole hops to the carrier's atom."}, {"member": "(+2/+1)", "note": "It lies on site 2 of Y's 2 kinds (6 O at a mean 2.28 Å in the crystal). Its own record has further notes. HSE06's is over 2.5."}, {"member": "(+1/0)", "note": "It lies on site 1 of Y's 2 kinds (6 O at a mean 2.28 Å in the crystal). Its own record has further notes. HSE06's is over 2.5."}, {"member": "(0/-1)", "note": "It lies on site 1 of Y's 2 kinds (6 O at a mean 2.28 Å in the crystal). Its own record has further notes."}, {"member": "(-1/-2)", "note": "It lies on site 2 of Y's 2 kinds (6 O at a mean 2.28 Å in the crystal). Its own record has further notes. r²SCAN's rests on an extended curve."}]}, {"quantity": "the classical barrier to capturing a hole, in eV, where the level is in the gap and the curves give one under 2.5", "methods_and_checks": ["DFT, in supercells of 120 to 224 sites, with the screened hybrid HSE06, r²SCAN with 1/ε∞ of exact exchange (DD-r²SCAN), the middle-range hybrid HISS and plain r²SCAN. Each has its own band edges and its own curves, along the line between the two charges' minima. A small v is a vacancy. These missed their lab check: half of 16 in HSE06 were 0.12 to 2.3 eV where the measured activation energy is under 0.09, so a high one doesn't show that the real capture is slow."], "members": [{"member": "(+3/+2)", "note": "It lies on site 2 of Y's 2 kinds (6 O at a mean 2.28 Å in the crystal). Its own record has further notes.", "DD-r²SCAN": 0.02, "HISS": 0.06}, {"member": "(+2/+1)", "note": "It lies on site 2 of Y's 2 kinds (6 O at a mean 2.28 Å in the crystal). Its own record has further notes. HSE06's and DD-r²SCAN's rest on an extended curve.", "HSE06": 0.04, "DD-r²SCAN": 0.01, "HISS": 0.0}, {"member": "(+1/0)", "note": "It lies on site 1 of Y's 2 kinds (6 O at a mean 2.28 Å in the crystal). Its own record has further notes. DD-r²SCAN's and r²SCAN's rest on an extended curve.", "HSE06": 0.02, "DD-r²SCAN": 0.01, "HISS": 0.0, "r²SCAN": 0.03}, {"member": "(0/-1)", "note": "It lies on site 1 of Y's 2 kinds (6 O at a mean 2.28 Å in the crystal). Its own record has further notes. HSE06's, HISS's and r²SCAN's rest on an extended curve."}, {"member": "(-1/-2)", "note": "It lies on site 2 of Y's 2 kinds (6 O at a mean 2.28 Å in the crystal). Its own record has further notes. HSE06's is over 2.5. r²SCAN's rests on an extended curve."}]}]}